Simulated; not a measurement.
{"formula": "InPS4", "space_group": "I-4", "property": "relaxed structure and ground state", "method": {"name": "MS2", "program": "VASP 6.6.1", "in_general": "The crystal is relaxed with density functional theory in VASP, a plane-wave PAW code, using MS2, a meta-GGA functional, with spin. DFT starts from a learned potential's guess (PET-MAD or PET-OMat) where that lies near the starting structure, and from the starting structure too where the guess goes far. A few collinear magnetic orders are tried wherever a moment survives, and the relaxation keeps the starting symmetry unless such an order lowers it. All this is at 0 K, for perfectly ordered crystals, without zero-point energy, spin–orbit coupling, a Hubbard U or long-range dispersion forces. VASP gives the energies, forces and stresses, and our own optimiser moves the atoms and the cell, with the stress corrected for the finite cutoff. In our tests, runs on one structure settled in states up to 0.17 eV per atom apart, and volumes were up to 8% too small."}, "values": {"volume_Å3_per_atom": 25.05, "density_g_per_cm3": 3.03, "formation_energy_eV_per_atom": -0.418, "band_gap_eV": 2.85, "least_direct_gap_eV": 2.94, "magnetic_order": "none"}, "structure": {"cell": {"a": 5.802, "c": 8.93}, "sites": [["In", "2a", 0, 0, 0], ["P", "2c", 0, 0.5, 0.25], ["S", "8g", 0.1948, 0.2715, 0.3695]], "relaxed_in": "MS2", "starting_structure": "a measured one from the Crystallography Open Database", "before_relaxation": {"space_group": "I-4", "cell": {"a": 5.623, "c": 9.058}, "sites": [["In", "2a", 0, 0, 0], ["P", "2c", 0, 0.5, 0.25], ["S", "8g", 0.1943, 0.2611, 0.3698]]}}, "measured": ["Measured at an unlisted temperature: a = 5.623 Å and c = 9.058 Å (Diehl and Carpentier, Acta Crystallographica B 34, 1097, 1978; COD 2106498). The relaxed volume is 5.0% larger. In the measured cell, the relaxed fractional coordinates put every atom within 0.06 Å of its measured place."], "notes_on_the_results": {"notes": ["Relaxed InPS₄: space group I-4, 6 atoms in the primitive cell, 25.05 Å³ per atom, 3.03 g/cm³", "Neighbours: In has 4 S at 2.50 Å [InS₄ tetrahedron, angles 103 to 124°]. P has 4 S at 2.04 Å. S has 1 P at 2.04 Å and 1 In at 2.50 Å (P–S–In 107°).", "Formation energy: −0.418 eV per atom, from tetragonal In (space group I4/mmm), black P (space group Cmce; measured enthalpies usually start from red P or else from white P, which lies higher) and orthorhombic S₈ (space group Fddd).", "Magnetism: no moments survive from a start with parallel spins.", "Band gap (MS2): 2.85 eV, indirect, from the zone-boundary point k = (0.5, 0.5, 0) to Γ. The least direct gap is 2.94 eV, at the zone-boundary point k = (0.5, 0.5, 0). Here k is in the reciprocal axes of the conventional cell."]}, "run_times": {"this_calculation": ["VASP, MS2 single point, 2 runs (6 atoms): 63 s (32 k-points, spin-polarised, light settings) and 91 s (5×5×5 k-mesh) on 4 vCPUs (AMD EPYC).", "The learned potential PET-OMat, finite-difference Hessian to precondition DFT's relaxation (6 atoms): 12 s on 4 vCPUs (Intel Xeon).", "VASP, MS2 relaxation (6 atoms, 32 k-points, 3 steps): 94 s on 4 vCPUs (Intel Xeon).", "VASP, MS2 single point with band energies (6 atoms, 4×4×4 k-mesh, bands at 94 k-points): 3.8 min on 4 vCPUs (Intel Xeon).", "Together these used 32 vCPU-minutes."]}}